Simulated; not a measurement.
{"formula": "Sc6IrAg5", "space_group": "Cmmm", "property": "relaxed structure and formation energy", "method": {"name": "r²SCAN", "program": "dft", "known_error": "On alloys and other crystals with few anions or none in our tests, it missed measured formation enthalpies by 0.05 eV per atom and volumes by 1.5% on average. Its competing phases and elements may have used any of our builds. Put on one zero, their energies agreed within 0.13 meV per atom in nine of ten, but about one magnetic run in fifty ended in another state."}, "notes": ["A learned potential took the relaxation's first steps, and DFT finished it. No distortion of lower symmetry was looked for, except any that an order of spins or orbitals brings, so the crystal may be unstable against one.", "The values with spin–orbit coupling rest on a further run, with no atom moved. All the others leave it out.", "The hull is built from a list of measured and predicted phases of these elements, in the same method. Most of those were relaxed by a learned potential and then loosely by DFT, which in a few left the potential's cell as it was.", "In our tests the cohesive energies of 22 transition metals missed by 0.4 eV per atom on average, and a compound carries its elements' errors in proportion.", "The states at the Fermi level are averaged over about 0.1 eV.", "A label such as Sc1 counts that element's sites, in the structure's order.", "The formation energy is relative to hcp Sc (ferromagnetic in r²SCAN, unlike the real metal; the moments lower that metal by about 40 meV per Sc atom), fcc Ir and fcc Ag."], "structure": {"cell": {"a": 4.77, "b": 14.351, "c": 6.771}, "sites": [["Sc", "4k", 0, 0, 0.2343], ["Sc", "8n", 0, 0.3413, 0.2428], ["Ir", "2b", 0.5, 0, 0], ["Ag", "2c", 0.5, 0, 0.5], ["Ag", "4i", 0, 0.1738, 0], ["Ag", "4j", 0, 0.1678, 0.5]], "relaxed_in": "r²SCAN", "before_relaxation": {"source": "a calculated one from the Alexandria database", "space_group": "Cmmm", "cell": {"a": 4.774, "b": 14.419, "c": 6.848}, "sites": [["Sc", "4k", 0, 0, 0.2332], ["Sc", "8n", 0, 0.3415, 0.2426], ["Ir", "2b", 0.5, 0, 0], ["Ag", "2c", 0.5, 0, 0.5], ["Ag", "4i", 0, 0.1741, 0], ["Ag", "4j", 0, 0.1672, 0.5]]}}, "values": {"formation_energy_eV_per_atom": -0.419, "energy_above_hull_meV_per_atom": 8, "cohesive_energy_eV_per_atom": 4.22, "band_gap_eV": 0.0, "states_at_fermi_level_per_eV_per_atom": 0.68, "unenhanced_sommerfeld_coefficient_mJ_per_K2_per_mol_of_atoms": 1.6, "density_g_per_cm3": 7.17, "volume_Å3_per_atom": 19.31, "magnetic_order": "none", "formation_energy_with_spin_orbit_eV_per_atom": -0.42, "band_gap_with_spin_orbit_eV": 0.0, "states_at_fermi_level_with_spin_orbit_per_eV_per_atom": 0.64, "dimensions_of_bonding": 3, "is_polar": false, "nearest_neighbours_Å": {"Sc–Ir": 2.81, "Sc–Ag": 2.87}, "neighbours": {"Sc1": "2 Ir at 2.86 Å, 6 Ag (2 at 2.96, 2 at 2.99 and 2 at 3.01 Å) and 6 Sc (1 at 3.17, 4 at 3.30 and 1 at 3.60 Å)", "Sc2": "1 Ir at 2.81 Å, 7 Ag at 2.87 to 3.04 Å and 6 Sc at 3.29 to 3.54 Å", "Ir": "8 Sc (4 at 2.81 and 4 at 2.86 Å) [cube]", "Ag1": "8 Sc (4 at 2.87 and 4 at 2.99 Å), 2 Ir at 3.39 Å and 4 Ag at 3.39 Å", "Ag2": "8 Sc (4 at 2.90, 2 at 2.91 and 2 at 2.96 Å) and 4 Ag (2 at 3.24 and 2 at 3.39 Å)", "Ag3": "8 Sc (4 at 2.96, 2 at 3.01 and 2 at 3.04 Å) and 6 Ag (2 at 3.35 and 4 at 3.39 Å)"}, "lowest_mixture_of_other_formulas": [{"formula": "ScAg2", "space_group": "I4/mmm", "share_of_atoms": 0.438, "formation_energy_eV_per_atom": -0.292, "structure_is_from": "the Materials Project"}, {"formula": "Sc11Ir4", "space_group": "Fm-3m", "share_of_atoms": 0.312, "formation_energy_eV_per_atom": -0.746, "structure_is_from": "the Materials Project"}, {"formula": "ScAg", "space_group": "Pm-3m", "share_of_atoms": 0.25, "formation_energy_eV_per_atom": -0.266, "structure_is_from": "the Materials Project"}], "energy_above_that_mixture_meV_per_atom": 8}, "notes_on_the_results": {"notes": ["Another structure of this formula, one built by analogy with a form of Mg₆IrAg₅, in space group Immm, lies 2 meV per atom below the crystal, which counts as a tie, and has nearly the same volume.", "The relaxed crystal is itself among the listed phases, one from Alexandria.", "No lower state came from starting with parallel or opposed spins."]}, "run_times": {"relaxation_and_ground_state": ["The learned potential PET-MAD, first guess at the structure, which DFT may not use (12 atoms): 11 s on 4 vCPUs (AMD EPYC).", "r²SCAN single point, 8 runs (12 atoms): from 15 s to 42 s (both of those: 144 k-points, spin-polarised, light settings) on 4 vCPUs, summing to 3.3 min.", "r²SCAN single point, 3 runs: from 8 s (12 atoms, 384 k-points) to 13 s (24 atoms, 72 k-points, spin-polarised, light settings) on 16 vCPUs (AMD EPYC), summing to 33 s.", "r²SCAN relaxation (12 atoms, 160 k-points, 5 steps): 8 s on 16 vCPUs (AMD EPYC).", "r²SCAN relaxation (12 atoms, 384 k-points, 4 steps): 4 s on one H100 GPU.", "r²SCAN single point with band energies (12 atoms, 192 k-points, bands at 190 k-points): 27 s on 4 vCPUs (AMD EPYC).", "r²SCAN single point with density of states (12 atoms, 72 k-points, 576-point k-mesh for the density of states): 25 s on 4 vCPUs (Intel Xeon 6975P-C).", "r²SCAN+SOC single point with density of states (12 atoms, 72 k-points, 576-point k-mesh for the density of states): 81 s on 4 vCPUs (Intel Xeon 6975P-C).", "Together these used 34 vCPU-minutes and 4 s of an H100."]}}